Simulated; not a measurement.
{"formula": "MgTi23O40", "space_group": "Cm", "property": "band gap", "method": {"name": "HSE06, without phonons or spin–orbit coupling", "program": "dft", "known_error": "In our tests on seven magnetic oxides of Ti or V, HSE06's gap was 0.9 to 2.2 eV wider than the measured one."}, "notes": ["HSE06 can hold up moments and open a false gap in a compound that is really a metal, as many with one d electron or a mixed valence are.", "The remaining notes are on the crystal's structure and ground state.", "r²SCAN+U can choose the wrong magnetic order, or give one to a crystal that really has none.", "A U can give moments to a compound with one d electron that really has none, as it does the metal SrVO₃, and VO₂, whose ions really pair."], "caution": "The crystal's structure or ground state is in some doubt; see the notes after the results.", "structure": {"cell": {"a": 10.607, "b": 19.983, "c": 7.658, "beta": 111.13}, "sites": [["Mg", "2a", -0.0085, 0, -0.0054], ["Ti", "2a", 0.0001, 0, 0.499], ["Ti", "2a", 0.5004, 0, -0.0019], ["Ti", "2a", 0.4931, 0, 0.4966], ["Ti", "4b", 0.1138, 0.2502, 0.3061], ["Ti", "4b", 0.113, 0.2503, 0.8076], ["Ti", "4b", 0.1664, 0.0934, 0.3276], ["Ti", "4b", 0.169, 0.0921, 0.8355], ["Ti", "4b", 0.1689, 0.4073, 0.3348], ["Ti", "4b", 0.1695, 0.4068, 0.8338], ["Ti", "4b", 0.442, 0.1569, 0.9697], ["Ti", "4b", 0.4419, 0.1568, 0.4697], ["Ti", "4b", 0.4456, 0.343, 0.4723], ["Ti", "4b", 0.4416, 0.3444, 0.9693], ["O", "2a", 0.0683, 0, 0.2948], ["O", "2a", 0.0657, 0, 0.7689], ["O", "2a", 0.5733, 0, 0.2877], ["O", "2a", 0.5747, 0, 0.7847], ["O", "4b", 0.0363, 0.2491, 0.5177], ["O", "4b", 0.0358, 0.2503, 0.0187], ["O", "4b", 0.1107, 0.0892, 0.0625], ["O", "4b", 0.1131, 0.0888, 0.5486], ["O", "4b", 0.116, 0.4109, 0.0503], ["O", "4b", 0.1085, 0.4098, 0.5609], ["O", "4b", 0.2683, 0.3165, 0.3852], ["O", "4b", 0.2542, 0.1812, 0.3737], ["O", "4b", 0.2537, 0.3181, 0.8731], ["O", "4b", 0.2668, 0.1848, 0.8871], ["O", "4b", 0.3421, 0.4328, 0.9177], ["O", "4b", 0.3553, 0.0683, 0.9283], ["O", "4b", 0.3422, 0.0653, 0.418], ["O", "4b", 0.3602, 0.4336, 0.4304], ["O", "4b", 0.4959, 0.3393, 0.2537], ["O", "4b", 0.5017, 0.1594, 0.2426], ["O", "4b", 0.5011, 0.3407, 0.743], ["O", "4b", 0.4936, 0.1614, 0.7531]], "relaxed_in": "r²SCAN+U (U = 1.4 eV on Ti)", "starting_structure": "a calculated one from the Materials Project"}, "values": {"band_gap_eV": 1.59, "gap_type": null, "least_direct_gap_eV": null, "sizes_of_the_largest_moments_within_atomic_spheres_μB": {"Ti": 0.68}}, "ground_state": {"method": "r²SCAN+U", "program": "dft", "energy_above_hull_meV_per_atom": 0, "band_gap_eV": 0.82, "magnetic_order": "antiferromagnetic", "kind_of_order_is_decided_in_this_method": false}, "notes_on_the_results": {"notes": ["Whether the gap is direct is left open, since the calculated cell, of 128 atoms, is nearly 8 copies of a smaller one, whose bands it folds together.", "The remaining notes are on the crystal's structure and ground state.", "The magnetic order is undecided, since the lowest states are too close to rank with confidence.", "Against the structure on which the magnetic orders were first compared, the lowest one's relaxation shifts atoms by up to 0.12 Å."]}, "run_times": {"this_property": ["HSE06 single point with band energies (128 atoms, 6 k-points, bands at 3 k-points, spin-polarised): 16 min on 32 vCPUs (Intel Xeon)."]}}